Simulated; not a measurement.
{"formula": "SrMnO3", "space_group": "P6_3/mmc", "property": "band gap", "method": {"name": "HSE06, without phonons or spin–orbit coupling", "program": "dft", "known_error": "In our tests on 44 magnetic insulators of 3d metals, HSE06 missed the measured gap, mostly an edge of absorption, by 0.7 eV on average, and was usually too wide."}, "notes": ["Excitations within a partly filled d shell can absorb light far below this gap.", "The remaining notes are on the crystal's structure and ground state.", "r²SCAN+U can choose the wrong magnetic order, or give one to a crystal that really has none."], "values": {"band_gap_eV": 3.01, "gap_type": "direct", "valence_top_at": "Γ", "conduction_bottom_at": "Γ", "least_direct_gap_eV": 3.01, "sizes_of_the_largest_moments_within_atomic_spheres_μB": {"Mn": 2.55}}, "measured": ["Measured on SrMnO3 (4H hexagonal perovskite, P63/mmc): band gap 2.5 eV (film, UV-Vis transmission).", "Measured on SrMnO3 (cubic perovskite, Pm-3m): ordered moment 2.6 μB (for Mn).", "Measured on SrMnO3 (cubic, Pm-3m): ordered moment 2.6 μB (for Mn, 77 K)."], "structure": {"cell": {"a": 5.427, "c": 13.398}, "sites": [["Sr", "2b", 0, 0, 0.25], ["Sr", "4f", "1/3", "2/3", 0.0886], ["Mn", "2a", 0, 0, 0], ["Mn", "4f", "1/3", "2/3", 0.6565], ["O", "6h", 0.5145, 0.029, 0.25], ["O", "12k", 0.1647, 0.3294, 0.5811]], "relaxed_in": "r²SCAN+U (U = 1.7 eV on Mn)", "starting_structure": "a calculated one from the Materials Project"}, "ground_state": {"method": "r²SCAN+U", "program": "dft", "energy_above_hull_meV_per_atom": 7, "band_gap_eV": 1.86, "magnetic_order": "antiferromagnetic"}, "notes_on_the_results": {"notes": ["The remaining notes are on the crystal's structure and ground state.", "The crystal lies 7 meV per atom above another structure of this formula, one from the Materials Project in space group C222_1."]}, "run_times": {"this_property": ["HSE06 single point with band energies (30 atoms, 32 k-points, bands at 2 k-points, spin-polarised): 99 s on 16 vCPUs (AMD EPYC)."]}}